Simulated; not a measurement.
{"formula": "La2Co2SnC", "space_group": "Immm", "property": "relaxed structure and formation energy", "method": {"name": "r²SCAN", "program": "dft", "known_error": "On magnetic metals in our tests, it missed measured formation enthalpies by 0.08 eV per atom and volumes by 2% on average. Its competing phases and elements may have used any of our builds. Put on one zero, their energies agreed within 0.13 meV per atom in nine of ten, but about one magnetic run in fifty ended in another state."}, "notes": ["A learned potential took the relaxation's first steps, and DFT finished it. No distortion of lower symmetry was looked for, except any that an order of spins or orbitals brings, so the crystal may be unstable against one.", "The values with spin–orbit coupling rest on a further run, with no atom moved and the spins started along c. All the others leave it out.", "The hull is built from a list of measured and predicted phases of these elements, in the same method. Most of those were relaxed by a learned potential and then loosely by DFT, which in a few left the potential's cell as it was.", "In our tests the cohesive energies of 22 transition metals missed by 0.4 eV per atom on average, and a compound carries its elements' errors in proportion.", "The states at the Fermi level are averaged over about 0.1 eV.", "Our list of phases has no other structure of this formula, so none was compared.", "r²SCAN puts the magnetic metals Cr, Fe and Co too low in energy beside many of their compounds, so one that has been made can seem unstable, most of all where that element is among its competing phases. In our tests, the formation energies of CoSb, Co₂P, Zr₂Co, HfCo₂, FeGe, FeSi and Cr₃Si lay about 0.1 to 0.2 eV per atom above measured ones, but those of Pt's alloys with Cr or Fe (CrPt₃, FePt, FePt₃ and Fe₃Pt) lay about as far below. r²SCAN puts grey tin, the reference for Sn, about 0.1 eV per atom too far below white tin, the metal (against the real difference in Mehl et al., arXiv:2010.07168). So a metal's formation energy can be about 0.1 eV too high for each Sn atom, as our fit to measured intermetallics also finds, with a wide scatter. That changes its energy above the hull only where elemental Sn is a competing phase.", "r²SCAN can give a metal moments that are too large, or that the real one lacks, and can choose the wrong order."], "structure": {"cell": {"a": 4.379, "b": 6.179, "c": 8.98}, "sites": [["La", "4i", 0, 0, 0.3096], ["Co", "4g", 0, 0.2169, 0], ["Sn", "2b", 0, 0.5, 0.5], ["C", "2d", 0.5, 0, 0.5]], "relaxed_in": "r²SCAN", "before_relaxation": {"source": "a calculated one, made by putting other elements into a structure from the Materials Project or the Crystallography Open Database and relaxing it with the learned potential PET-OMat", "space_group": "Immm", "cell": {"a": 4.332, "b": 6.312, "c": 8.884}, "sites": [["La", "4i", 0, 0, 0.3111], ["Co", "4g", 0, 0.2216, 0], ["Sn", "2b", 0, 0.5, 0.5], ["C", "2d", 0.5, 0, 0.5]]}}, "values": {"formation_energy_eV_per_atom": -0.366, "energy_above_hull_meV_per_atom": 108, "cohesive_energy_eV_per_atom": 5.06, "band_gap_eV": 0.0, "states_at_fermi_level_per_eV_per_atom": 0.85, "unenhanced_sommerfeld_coefficient_mJ_per_K2_per_mol_of_atoms": 2.0, "density_g_per_cm3": 7.2, "volume_Å3_per_atom": 20.25, "magnetic_order": "antiferromagnetic", "kind_of_order_is_decided_in_this_method": true, "net_moment_μB_per_formula_unit": 0.0, "formation_energy_with_spin_orbit_eV_per_atom": -0.369, "band_gap_with_spin_orbit_eV": 0.0, "states_at_fermi_level_with_spin_orbit_per_eV_per_atom": 0.84, "dimensions_of_bonding": 3, "is_polar": false, "nearest_neighbours_Å": {"Co–C": 1.75, "Co–Sn": 2.57, "La–C": 2.78}, "neighbours": {"La": "2 C at 2.78 Å (104° apart), 6 Co (2 at 3.09 and 4 at 3.28 Å), 5 La (1 at 3.42 and 4 at 3.94 Å) and 4 Sn (2 at 3.53 and 2 at 3.54 Å)", "Co": "1 C at 1.75 Å, 2 Sn at 2.57 Å, 1 Co at 2.68 Å and 6 La (2 at 3.09 and 4 at 3.28 Å)", "Sn": "4 Co at 2.57 Å and 8 La (4 at 3.53 and 4 at 3.54 Å)", "C": "2 Co at 1.75 Å (180° apart) and 4 La at 2.78 Å [CCo₂La₄ octahedron, angles 76 to 104°]"}, "lowest_mixture_of_other_formulas": [{"formula": "La4Sn3", "space_group": "I-43d", "share_of_atoms": 0.309, "formation_energy_eV_per_atom": -0.931, "structure_is_by_analogy": true}, {"formula": "Co", "share_of_atoms": 0.24}, {"formula": "La21Co8Sn7C12", "space_group": "Fm-3m", "share_of_atoms": 0.235, "formation_energy_eV_per_atom": -0.515, "structure_is_by_analogy": true}, {"formula": "LaCoC2", "space_group": "Cc", "share_of_atoms": 0.216, "formation_energy_eV_per_atom": -0.307, "structure_is_from": "the Materials Project"}], "energy_above_that_mixture_meV_per_atom": 108}, "notes_on_the_results": {"notes": ["The formation energy is relative to double hcp La, ferromagnetic fcc Co (lower in r²SCAN than its usual form), grey Sn and graphite."]}, "run_times": {"relaxation_and_ground_state": ["The learned potential PET-OMat, first guess at the structure, which DFT may not use (6 atoms): 11 s on 4 vCPUs (AMD EPYC).", "r²SCAN single point, 7 runs: from 8 s (6 atoms, 256 k-points, light settings) to 34 s (6 atoms, 256 k-points, spin-polarised, light settings) on 4 vCPUs (AMD EPYC), summing to 2.4 min.", "r²SCAN single point, 8 runs (12 atoms, spin-polarised): from 7 s (128 k-points, light settings) to 21 s (384 k-points) on 16 vCPUs (AMD EPYC), summing to 99 s.", "r²SCAN relaxation, 2 runs (spin-polarised, 6 steps): 15 s (6 atoms, 288 k-points) and 26 s (12 atoms, 180 k-points) on 16 vCPUs (AMD EPYC).", "r²SCAN single point with band energies (12 atoms, 384 k-points, bands at 264 k-points, spin-polarised): 46 s on 16 vCPUs (AMD EPYC).", "r²SCAN single point with density of states (12 atoms, 100 k-points, 800-point k-mesh for the density of states, spin-polarised): 30 s on 16 vCPUs (AMD EPYC).", "r²SCAN+SOC single point with density of states (12 atoms, 100 k-points, 800-point k-mesh for the density of states): 2.0 min on 16 vCPUs (AMD EPYC).", "Together these used 1.7 vCPU-hours."]}}